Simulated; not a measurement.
{"material": "TaRh₃ on 3C-SiC(110)", "family": "contacts to silicon carbide", "design": {"semiconductor": "3C-SiC", "face": "(110)", "contact": "TaRh3"}, "name": "TaRh₃ on 3C-SiC(110)", "semiconductor": "3C-SiC", "semiconductor_face": "(110)", "contact": "TaRh3", "contact_structure": "relaxed from COD 1537859", "contact_space_group": "Pm-3m", "spin": "none, so any magnetic order is left out", "terminating_element": null, "segregated_element": null, "method": "Periodic cells of alternating semiconductor and contact, each with two interfaces and its own orientation of the contact, which takes the strain. The learned potential PET-MAD chose each cell's endings and arrangement. Our DFT code then relaxed all but the semiconductor's middle in r²SCAN (PAW, 480 eV). A barrier joins r²SCAN's Fermi level to the bulk's HSE06 band edges through the electrostatic potential in that middle, with spin–orbit coupling in the valence edge. It and the interface energy are means of the cell's two interfaces. The interface energy is against the bulk semiconductor and the strained contact, whose strain energy is the learned potential's, at the chemical potentials given, which are in the middle of any range that is left free, and against the pure element for any added atoms. That with no reservoir has each cell at the potentials that favour it least, of those that the two crystals allow. A relaxation has settled once its forces are under 0.12 eV/Å and the next step promises under 0.03 eV, or once they are under 0.35 eV/Å and two steps have gained under 0.03 eV.", "check_against_measurements": {"summary": "This method failed its comparison with measurements on such contacts. Against 8 published barriers of cleanly laid or reacted contacts on bare 6H-SiC, it was 0.39 eV off (root mean square), and 0.18 eV too high on average. Seven more, on oxygen-covered 3C-SiC, were 0.71 eV too low. Over all 15, the difference between two contacts was 0.51 eV off, which is worse than the 0.41 eV of predicting none, and had the right sign in only 12 of 23 pairs that differ by 0.2 eV or more. Most compounds, and interface energies, are unchecked. The calculated gaps are 0.11 to 0.14 eV under the measured ones in Hara's thesis (Kyoto University). So these values are this method's, and aren't known to be a real contact's.", "properties": {}}, "notes": ["with one cell, the barrier is that of the arrangement found, and another search could give a different one", "every interface is clean and at 0 K; the search lets the outer 3 to 4 Å of each crystal mix, which for a reactive metal can take up most or all of the contact, as that may be only 11 Å thick", "the search is short and can miss the lowest arrangement, and the barriers have no image lowering or band bending", "the k-mesh is shifted to leave out the zone's centre, so states at a band's very edge aren't sampled; a negative barrier means that the Fermi level lies in the band, and its size is rough", "VASP supplied the band edges' small steps from the k-mesh to the true extrema, and the spin–orbit shift"], "electron_barrier_eV": 0.79, "hole_barrier_eV": 1.43, "hse06_band_gap_eV": 2.22, "interface_energy_J_per_m2": 2.05, "interface_energy_with_no_reservoir_J_per_m2": 2.75, "values_are": "means over the cells", "cells_without_a_result": 0, "barrier_standard_error_eV": 0.27, "barrier_standard_error_is": "from the 0.27 eV by which such a contact's cells usually scatter", "chemical_potentials_against_the_elements_eV": {"Si": -0.36, "C": -0.36, "Ta": -1.3, "Rh": -0.43}, "cells": [{"contact_face": "(110)", "contact_strains_percent": [-2.4, -2.4], "area_angstrom2": 40.2, "formula": "C35Rh28Si40Ta8", "electron_barrier_eV": 0.79, "hole_barrier_eV": 1.43, "interface_energy_J_per_m2": 2.05, "rough_electron_barriers_at_the_semiconductors_upper_and_lower_faces_from_the_field_in_its_middle_eV": [0.74, 0.85], "k_mesh": [6, 4, 1], "largest_force_eV_per_angstrom": 0.084, "relaxation_settled": true, "thickest_mixed_layer_angstrom": 0.0, "contact_atoms": 36, "contact_atoms_over_3.6_angstrom_from_the_semiconductors": 21, "structure_from_the_learned_potential": {"lattice_angstrom": [[3.079, 4.354, 0.0], [-6.157, 4.354, 0.0], [1.717, 1.428, 32.917]], "species": ["Rh", "Rh", "Rh", "Rh", "Ta", "Rh", "Ta", "Rh", "Rh", "Rh", "Rh", "Rh", "Si", "Si", "Si", "C", "Si", "C", "Si", "Si", "Si", "C", "C", "Si", "C", "C", "Si", "C", "Si", "Si", "C", "Si", "C", "Si", "C", "Si", "C", "Si", "C", "Si", "C", "Si", "C", "Si", "C", "Si", "C", "Si", "C", "Si", "C", "Si", "C", "Si", "C", "Si", "C", "Si", "C", "Si", "C", "Si", "C", "Si", "C", "Si", "C", "Si", "C", "Si", "C", "Si", "C", "Si", "C", "Si", "C", "C", "Si", "C", "Si", "C", "Si", "Si", "C", "Si", "Si", "Rh", "Rh", "Rh", "Rh", "Rh", "Ta", "Rh", "Ta", "Rh", "Rh", "Rh", "Rh", "Rh", "Rh", "Ta", "Ta", "Rh", "Rh", "Rh", "Rh", "Rh", "Rh", "Ta", "Ta"], "cartesian_positions_angstrom": [[-1.105, 5.787, -14.529], [-2.632, 3.591, -14.515], [2.073, 3.533, -14.499], [0.519, 1.376, -14.464], [-0.271, 3.626, -13.303], [-1.855, 1.389, -13.246], [-3.335, 5.728, -13.003], [-4.882, 3.535, -12.954], [-2.332, 3.47, -11.765], [1.901, 3.713, -11.732], [0.401, 1.524, -11.687], [-1.334, 5.948, -10.831], [-1.913, 1.394, -10.637], [-0.176, 3.69, -10.405], [-2.614, 8.123, -10.146], [-4.687, 5.323, -9.924], [-3.045, 4.506, -9.902], [-0.02, 3.226, -8.536], [-1.482, 6.556, -8.485], [1.504, 2.124, -8.478], [-1.575, 2.188, -8.438], [-3.097, 7.542, -8.425], [-3.048, 3.35, -8.382], [-0.004, 4.338, -6.988], [-1.511, 5.449, -6.942], [1.532, 5.42, -6.938], [-0.001, -0.018, -6.944], [-4.636, 5.439, -6.903], [-3.075, 4.395, -6.875], [-1.529, 6.539, -5.389], [-3.071, 3.271, -5.371], [-4.626, 6.534, -5.384], [-3.08, 7.614, -5.388], [-1.54, 2.172, -5.393], [-0.006, 3.267, -5.413], [-3.079, 4.354, -3.848], [-1.539, 5.442, -3.848], [-6.157, 4.354, -3.848], [-4.618, 5.442, -3.848], [0.0, 4.354, -3.848], [-1.539, 1.088, -3.848], [-1.539, 6.531, -2.309], [-3.079, 3.265, -2.309], [-4.618, 6.531, -2.309], [-3.079, 7.619, -2.309], [-1.539, 2.177, -2.309], [0.0, 3.265, -2.309], [-3.079, 4.354, -0.77], [-1.539, 5.442, -0.77], [-6.157, 4.354, -0.77], [-4.618, 5.442, -0.77], [0.0, 4.354, -0.77], [-1.539, 1.088, -0.77], [-1.539, 6.531, 0.77], [-3.079, 3.265, 0.77], [-4.618, 6.531, 0.77], [-3.079, 7.619, 0.77], [-1.539, 2.177, 0.77], [0.0, 3.265, 0.77], [-3.079, 4.354, 2.309], [-1.539, 5.442, 2.309], [-6.157, 4.354, 2.309], [-4.618, 5.442, 2.309], [0.0, 4.354, 2.309], [-1.539, 1.088, 2.309], [-1.539, 6.531, 3.848], [-3.079, 3.265, 3.848], [-4.618, 6.531, 3.848], [-3.079, 7.619, 3.848], [-1.539, 2.177, 3.848], [0.0, 3.265, 3.848], [-3.069, 4.34, 5.398], [-1.546, 5.454, 5.441], [-6.148, 4.359, 5.349], [-4.608, 5.434, 5.376], [-0.015, 4.362, 5.422], [-1.543, 1.08, 5.365], [-3.089, 7.644, 6.873], [1.54, 2.194, 6.894], [0.008, 3.253, 6.95], [-1.482, 2.102, 6.955], [-3.046, 3.23, 6.949], [-1.547, 6.534, 7.058], [2.693, 4.583, 8.197], [-4.626, 5.509, 8.422], [-3.121, 4.4, 8.435], [0.019, 3.871, 8.781], [-1.341, 5.623, 9.321], [2.012, 2.886, 9.855], [-2.247, 2.953, 10.039], [-5.486, 4.98, 10.214], [1.366, 5.018, 11.431], [-3.092, 4.993, 11.413], [-1.616, 7.183, 11.487], [-0.091, 2.847, 11.483], [-3.946, 7.171, 12.811], [-2.429, 2.819, 12.859], [-5.496, 5.0, 12.851], [-0.89, 5.009, 12.866], [-3.204, 5.0, 14.217], [-0.107, 2.815, 14.219], [-1.662, 7.173, 14.227], [1.434, 4.985, 14.157], [-2.424, 2.814, 15.622], [-5.506, 4.995, 15.626], [-0.884, 4.988, 15.615], [-3.968, 7.171, 15.62], [-1.665, 7.173, 17.032], [1.431, 4.989, 17.008], [-3.194, 5.006, 17.019], [-0.109, 2.811, 17.028]]}, "structure_relaxed_in_r2scan": {"lattice_angstrom": [[3.079, 4.354, 0.0], [-6.157, 4.354, 0.0], [1.698, 1.491, 32.858]], "species": ["Rh", "Rh", "Rh", "Rh", "Ta", "Rh", "Ta", "Rh", "Rh", "Rh", "Rh", "Rh", "Si", "Si", "Si", "C", "Si", "C", "Si", "Si", "Si", "C", "C", "Si", "C", "C", "Si", "C", "Si", "Si", "C", "Si", "C", "Si", "C", "Si", "C", "Si", "C", "Si", "C", "Si", "C", "Si", "C", "Si", "C", "Si", "C", "Si", "C", "Si", "C", "Si", "C", "Si", "C", "Si", "C", "Si", "C", "Si", "C", "Si", "C", "Si", "C", "Si", "C", "Si", "C", "Si", "C", "Si", "C", "Si", "C", "C", "Si", "C", "Si", "C", "Si", "Si", "C", "Si", "Si", "Rh", "Rh", "Rh", "Rh", "Rh", "Ta", "Rh", "Ta", "Rh", "Rh", "Rh", "Rh", "Rh", "Rh", "Ta", "Ta", "Rh", "Rh", "Rh", "Rh", "Rh", "Rh", "Ta", "Ta"], "cartesian_positions_angstrom": [[-1.13, 5.762, -14.489], [-2.653, 3.564, -14.49], [2.038, 3.529, -14.489], [0.481, 1.362, -14.452], [-0.285, 3.603, -13.3], [-1.894, 1.37, -13.204], [-3.397, 5.725, -13.059], [-4.904, 3.534, -12.938], [-2.337, 3.462, -11.758], [1.879, 3.685, -11.71], [0.4, 1.497, -11.68], [-1.326, 5.936, -10.866], [-1.906, 1.392, -10.622], [-0.187, 3.702, -10.394], [-2.59, 8.151, -10.153], [-4.657, 5.334, -9.912], [-3.037, 4.479, -9.896], [-0.016, 3.23, -8.534], [-1.486, 6.554, -8.5], [1.511, 2.138, -8.477], [-1.568, 2.176, -8.418], [-3.094, 7.562, -8.437], [-3.041, 3.335, -8.378], [-0.002, 4.341, -6.981], [-1.513, 5.451, -6.951], [1.534, 5.416, -6.92], [0.002, -0.012, -6.938], [-4.629, 5.443, -6.906], [-3.073, 4.39, -6.877], [-1.529, 6.541, -5.394], [-3.07, 3.271, -5.369], [-4.625, 6.534, -5.386], [-3.079, 7.614, -5.389], [-1.539, 2.172, -5.388], [-0.006, 3.266, -5.41], [-3.079, 4.354, -3.848], [-1.539, 5.442, -3.848], [-6.157, 4.354, -3.848], [-4.618, 5.442, -3.848], [0.0, 4.354, -3.848], [-1.539, 1.088, -3.848], [-1.539, 6.531, -2.309], [-3.079, 3.265, -2.309], [-4.618, 6.531, -2.309], [-3.079, 7.619, -2.309], [-1.539, 2.177, -2.309], [0.0, 3.265, -2.309], [-3.079, 4.354, -0.77], [-1.539, 5.442, -0.77], [-6.157, 4.354, -0.77], [-4.618, 5.442, -0.77], [0.0, 4.354, -0.77], [-1.539, 1.088, -0.77], [-1.539, 6.531, 0.77], [-3.079, 3.265, 0.77], [-4.618, 6.531, 0.77], [-3.079, 7.619, 0.77], [-1.539, 2.177, 0.77], [0.0, 3.265, 0.77], [-3.079, 4.354, 2.309], [-1.539, 5.442, 2.309], [-6.157, 4.354, 2.309], [-4.618, 5.442, 2.309], [0.0, 4.354, 2.309], [-1.539, 1.088, 2.309], [-1.539, 6.531, 3.848], [-3.079, 3.265, 3.848], [-4.618, 6.531, 3.848], [-3.079, 7.619, 3.848], [-1.539, 2.177, 3.848], [0.0, 3.265, 3.848], [-3.058, 4.342, 5.397], [-1.541, 5.46, 5.454], [-6.141, 4.353, 5.346], [-4.604, 5.427, 5.373], [-0.013, 4.364, 5.417], [-1.537, 1.075, 5.358], [-3.09, 7.649, 6.874], [1.548, 2.182, 6.885], [0.014, 3.244, 6.945], [-1.48, 2.107, 6.928], [-3.036, 3.234, 6.959], [-1.542, 6.539, 7.094], [2.624, 4.549, 8.212], [-4.532, 5.571, 8.453], [-3.084, 4.419, 8.443], [0.056, 3.862, 8.755], [-1.276, 5.568, 9.397], [1.984, 2.92, 9.9], [-2.337, 2.959, 10.062], [-5.531, 5.047, 10.162], [1.323, 5.071, 11.432], [-3.17, 5.034, 11.425], [-1.689, 7.243, 11.448], [-0.145, 2.875, 11.466], [-4.004, 7.204, 12.778], [-2.481, 2.861, 12.822], [-5.544, 5.038, 12.81], [-0.951, 5.057, 12.797], [-3.253, 5.039, 14.198], [-0.156, 2.856, 14.194], [-1.722, 7.209, 14.182], [1.38, 5.026, 14.138], [-2.477, 2.858, 15.576], [-5.556, 5.033, 15.586], [-0.934, 5.037, 15.569], [-4.02, 7.21, 15.594], [-1.711, 7.21, 16.986], [1.381, 5.04, 16.954], [-3.243, 5.04, 16.975], [-0.169, 2.86, 16.982]]}}], "notes_on_the_results": {"notes": ["the search could add or remove atoms at the chemical potentials given, as if from a reservoir, and the interface energy includes what that gained; had the two crystals been their only source, with pure elements left over, the same cells would give 2.75 J/m², or less if those elements reacted in turn"]}, "run_times": ["structure search with the learned potential PET-MAD (111 atoms): 562 s on 16 vCPUs (AMD EPYC).", "r²SCAN relaxation in our DFT code (111 atoms): 276 s on 16 vCPUs (Intel Xeon).", "r²SCAN single point in our DFT code (111 atoms): 251 s on 16 vCPUs (AMD EPYC)."]}